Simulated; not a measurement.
{"material": "amorphous Sb₄₈Si₁₅Te₃₇", "family": "selector and phase-change alloys", "design": {"base": "Sb", "second": "Si", "second_percent": 15, "third": "Te", "third_percent": 37, "fourth": null, "fourth_percent": 0}, "nominal_atomic_percent": {"Sb": 48.0, "Si": 15.0, "Te": 37.0}, "method": "One cell of this glass, which learned potentials quenched from the melt and DFT then relaxed. One cell's values scatter about the glass's. The melts were cooled under a load, which was chosen to bring six trial glasses near their measured densities. So fast a quench leaves more disorder than a real glass has, and the composition may really crystallise or unmix. VASP then calculated the cells in r²SCAN+rVV10 at one k-point, without spin. A cell counts as relaxed if no force is over 0.15 eV/Å. A learned potential proposes how the ions follow a strain or a field, and directions in which it slides are pinned. That can leave one cell's modulus a fifth too high. The moduli are Voigt's averages, an upper bound. Neighbours are counted within 0.4 Å of the sum of their covalent radii but not across four-membered rings, and their means are over the atoms. The mean bond length averages each kind of bond's median. The formation energy is from the elements' crystals and molecules, whose runs had their own cutoff and k-meshes, with no correction. The electrons' responses are plain r²SCAN's. The spectrum is of independent electrons on a finer mesh, with the empty bands raised by HSE06's shift. Tauc's line is fitted where α is 100,000 to 400,000 per cm. The index is at 1550 nm, from that spectrum alone. The index leaves out the defects' absorption, below the Tauc gap or under 0.25 eV in r²SCAN. A nearly gapless cell's index can be a fifth from the others'.", "check_against_measurements": {"summary": "Against measurements on chalcogenide films and glasses, this method's mean error, and its root-mean-square error in a change, were: density 3% low and 4% (32 cases, and 1 with no value); Young's modulus 14% low and 20% (32 cases); index 7% high and 11% (18 cases); dielectric constant κ 4% high and 24% (8 cases, and 2 with no value); Tauc gap 22% low and 29% (27 cases). Over amorphous materials of all sorts, they were 1% high and 2% for 50 bond lengths, and 1% high and 13% for 53 coordination numbers. Between like materials the Tauc gap did no better than predicting no change. There were too few cases to judge dielectric constant κ. No formation energy or thermal conductivity was compared.", "properties": {"density": {"bar": "met", "least_change_taken_as_resolved": "10%"}, "Young's modulus": {"bar": "missed, with an error in a change of 20%, against a bar of 13% and 44% for predicting no change", "least_change_taken_as_resolved": "22%"}, "refractive index": {"bar": "missed, with an error in a change of 11%, against a bar of 3.5% and 22% for predicting no change", "least_change_taken_as_resolved": "13%"}, "mean bond length": {"bar": "missed, with an error in a change of 2.7% among films, against a bar of 2% and 22% for predicting no change", "least_change_taken_as_resolved": "4%"}, "mean coordination number": {"bar": "missed, with an error in a change of 13% (15% among films), against a bar of 10% and 69% for predicting no change", "least_change_taken_as_resolved": "17%"}}, "failed": {"Tauc gap, between like materials": "an error in a change of 29%, against a bar of 9% and 24% for predicting no change"}}, "atoms_in_the_cell": {"Sb": 48, "Si": 15, "Te": 37}, "density_g_per_cm3": 5.414, "youngs_modulus_gpa": 19.56, "mean_coordination": 2.9, "mean_bond_length_angstrom": 2.775, "formation_energy_ev_per_atom": 0.075, "bulk_modulus_gpa": 17.952, "shear_modulus_gpa": 7.418, "failures": [], "structure_from_the_learned_potential": {"cubic_cell_side_angstrom": 14.809, "positions_angstrom": {"Sb": [[3.141, 11.208, 6.976], [10.84, 11.945, 4.591], [8.818, 13.468, 1.435], [7.263, 6.105, 8.616], [2.091, 9.163, 4.789], [2.01, 1.899, 10.309], [4.934, 2.593, 8.029], [5.713, 3.565, 11.18], [5.696, 10.064, 9.672], [6.077, 6.733, 14.681], [1.323, 6.186, 4.34], [1.474, 14.253, 11.787], [4.106, 2.3, 1.48], [7.618, 2.214, 6.894], [11.401, 1.459, 9.193], [9.537, 3.547, 1.044], [1.453, 0.712, 6.915], [1.005, 12.804, 9.355], [8.311, 7.955, 4.49], [3.529, 13.312, 3.566], [12.293, 12.551, 8.253], [5.664, 13.993, 13.647], [5.687, 11.098, 5.566], [0.297, 5.211, 12.451], [5.204, 5.573, 2.47], [4.0, 9.9, 1.282], [2.366, 12.199, 0.46], [9.415, 9.681, 11.408], [9.943, 5.573, 9.48], [13.448, 9.299, 14.401], [9.835, 11.412, 7.23], [13.181, 8.854, 9.756], [8.878, 1.513, 12.705], [3.339, 0.773, 14.02], [3.917, 13.148, 9.078], [5.414, 9.776, 13.45], [9.162, 8.911, 0.657], [13.897, 10.312, 7.299], [14.495, 2.893, 1.38], [11.372, 2.251, 14.015], [7.943, 12.923, 10.527], [5.53, 14.246, 5.364], [3.143, 8.951, 8.909], [6.905, 8.826, 7.323], [3.769, 12.067, 12.684], [10.851, 5.209, 6.765], [4.029, 3.732, 5.414], [13.585, 7.031, 3.157]], "Si": [[14.666, 2.797, 11.476], [3.854, 6.293, 13.307], [2.065, 2.094, 4.789], [11.225, 0.516, 3.421], [2.104, 3.907, 0.954], [2.169, 8.012, 1.102], [3.985, 0.261, 7.326], [12.77, 3.411, 10.291], [3.512, 2.673, 12.301], [5.704, 7.628, 3.999], [2.625, 5.919, 2.097], [2.51, 4.4, 13.519], [2.546, 0.796, 2.908], [4.47, 9.608, 3.807], [0.03, 8.78, 1.737]], "Te": [[11.497, 2.477, 6.594], [11.517, 4.47, 12.227], [8.919, 14.48, 4.11], [11.437, 10.457, 1.217], [8.444, 13.826, 7.9], [7.805, 11.224, 13.679], [0.442, 0.077, 1.829], [8.924, 2.671, 9.699], [13.478, 5.748, 0.651], [8.02, 4.913, 5.994], [4.305, 6.138, 10.802], [7.098, 7.986, 11.124], [1.399, 10.332, 10.653], [10.125, 13.895, 12.054], [12.729, 14.335, 5.181], [6.14, 0.314, 10.86], [10.316, 7.672, 13.16], [1.171, 13.098, 5.577], [6.064, 2.134, 4.269], [7.088, 4.27, 13.6], [13.515, 5.294, 8.776], [4.731, 7.175, 6.336], [12.01, 9.332, 5.467], [12.407, 11.392, 10.882], [0.472, 10.834, 3.131], [9.666, 6.608, 2.401], [11.107, 3.056, 3.33], [7.792, 1.219, 0.66], [8.269, 10.586, 3.491], [5.73, 12.973, 1.651], [10.49, 8.429, 8.924], [1.461, 5.595, 9.828], [11.67, 14.373, 1.16], [14.769, 3.396, 4.202], [2.187, 8.194, 13.358], [13.941, 0.777, 12.834], [14.687, 11.828, 13.936]]}}, "structure_relaxed_by_dft": {"cubic_cell_side_angstrom": 14.993, "positions_angstrom": {"Sb": [[3.129, 11.304, 7.022], [11.037, 12.132, 4.676], [8.972, 13.795, 1.308], [7.361, 6.173, 8.766], [2.16, 9.291, 4.828], [2.105, 1.845, 10.579], [4.992, 2.536, 8.107], [5.744, 3.669, 11.408], [5.755, 10.16, 9.604], [6.042, 6.854, 14.869], [1.33, 6.282, 4.394], [1.507, 14.389, 12.126], [4.184, 2.434, 1.557], [7.699, 2.202, 6.927], [11.566, 1.509, 9.339], [9.813, 3.544, 0.938], [1.475, 0.7, 6.973], [1.185, 13.095, 9.55], [8.377, 8.083, 4.396], [3.576, 13.477, 3.581], [12.647, 12.731, 8.439], [5.761, 14.159, 13.879], [5.71, 11.247, 5.688], [0.303, 5.222, 12.615], [5.232, 5.712, 2.457], [4.006, 10.071, 1.298], [2.33, 12.31, 0.464], [9.37, 9.887, 11.539], [10.065, 5.781, 9.686], [13.564, 9.187, 14.694], [10.136, 11.67, 7.366], [13.22, 9.016, 10.073], [8.765, 1.584, 12.701], [3.447, 0.814, 14.298], [4.039, 13.275, 9.127], [5.405, 9.817, 13.659], [9.29, 9.031, 0.615], [14.135, 10.353, 7.577], [14.75, 2.933, 1.422], [11.405, 2.161, 13.928], [7.946, 13.077, 10.589], [5.599, 14.304, 5.394], [3.19, 9.042, 8.945], [7.027, 8.793, 7.367], [3.865, 12.235, 12.885], [10.887, 5.322, 6.934], [4.163, 3.709, 5.522], [13.776, 7.112, 3.229]], "Si": [[14.905, 2.752, 11.676], [3.821, 6.357, 13.482], [2.142, 2.112, 4.886], [11.353, 0.53, 3.429], [2.153, 4.003, 1.007], [2.184, 8.148, 1.123], [4.028, 0.21, 7.35], [13.027, 3.431, 10.447], [3.575, 2.719, 12.558], [5.754, 7.799, 3.979], [2.643, 6.056, 2.126], [2.516, 4.445, 13.726], [2.665, 0.851, 2.986], [4.539, 9.796, 3.845], [0.058, 8.886, 1.812]], "Te": [[11.537, 2.57, 6.735], [11.787, 4.525, 12.413], [9.041, 14.581, 4.055], [11.64, 10.378, 1.399], [8.504, 13.945, 7.948], [7.784, 11.28, 13.894], [0.576, 0.198, 1.783], [9.108, 2.75, 9.872], [13.583, 5.905, 0.697], [8.091, 4.987, 6.179], [4.353, 6.174, 10.991], [7.085, 8.177, 11.252], [1.451, 10.504, 10.693], [10.036, 14.111, 12.223], [12.841, 14.623, 5.231], [6.081, 0.195, 10.885], [10.431, 7.882, 13.217], [1.142, 13.284, 5.612], [6.215, 2.139, 4.347], [7.334, 4.627, 13.559], [13.747, 5.264, 8.874], [4.85, 7.248, 6.355], [12.344, 9.576, 5.575], [12.504, 11.587, 11.061], [0.544, 10.972, 3.145], [9.256, 6.512, 2.202], [11.234, 3.071, 3.332], [7.929, 1.404, 0.697], [8.413, 10.751, 3.501], [5.81, 13.107, 1.651], [10.553, 8.602, 9.082], [1.467, 5.511, 9.998], [11.834, 14.449, 1.21], [0.027, 3.436, 4.236], [2.175, 8.284, 13.548], [14.056, 0.678, 12.936], [14.987, 11.659, 14.005]]}}, "run_times": ["melt and quench on a learned NEP in LAMMPS, and an anneal on PET-MAD-S 1.6, 6 runs (100 atoms): 631 to 1,046 s each on 4 vCPUs (AMD EPYC, Intel Xeon).", "r²SCAN+rVV10 relaxation in VASP, 6 runs (100 atoms): 631 to 1,108 s each on 16 vCPUs (AMD EPYC, Intel Xeon).", "r²SCAN response to a field in VASP (100 atoms): 2,488 s on 16 vCPUs (AMD EPYC).", "r²SCAN+rVV10 force constants in VASP (100 atoms): 532 s on 16 vCPUs (AMD EPYC).", "r²SCAN+rVV10 elastic constants in VASP, 6 runs (100 atoms): 761 to 1,614 s each on 16 vCPUs (AMD EPYC, Intel Xeon).", "HSE06 levels in VASP, 4 runs (100 atoms): 135 to 379 s each on 16 vCPUs (AMD EPYC, Intel Xeon).", "r²SCAN optical spectrum in VASP, 4 runs (100 atoms): 404 to 729 s each on 16 vCPUs (AMD EPYC, Intel Xeon).", "r²SCAN response to a field in VASP, with no result, 3 runs: 63 to 10,482 s each on 16 vCPUs (AMD EPYC, Intel Xeon)."]}